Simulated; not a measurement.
{"formula": "Hf3Ru2", "space_group": "P4/mmm", "property": "Bader charges", "method": {"name": "r²SCAN, with Bader's analysis of the density", "program": "our DFT code", "known_error": "In our tests on over 100 crystals, our DFT code's and VASP's mean charges of an element differed by 0.01 e in the median, and by about 0.3 e at most, in perchlorates, where our DFT code's match a calculation with all the electrons."}, "notes": ["Sites are numbered by element in the order of the structure's list, and are given only where an element's atoms differ by 0.05 e or more.", "A Bader charge is not an oxidation state: in a salt it's usually smaller, and in an alloy it also counts how the atoms share the space.", "Our own script averages the atoms' charges, and gives any maximum of the density on a bond between two like atoms of a non-metal or metalloid to those atoms.", "Electrons between the atoms, as in an electride, count as an atom's unless the density has a maximum there.", "The values leave out spin–orbit coupling."], "structure": {"cell": {"a": 3.232, "c": 17.114}, "sites": [["Hf", "1a", 0, 0, 0], ["Hf", "1d", 0.5, 0.5, 0.5], ["Hf", "2g", 0, 0, 0.1892], ["Hf", "2g", 0, 0, 0.3776], ["Ru", "2h", 0.5, 0.5, 0.0943], ["Ru", "2h", 0.5, 0.5, 0.2827]], "relaxed_in": "r²SCAN", "starting_structure": "a calculated one from the Alexandria database"}, "values": {"mean_charges_e": {"Hf": 1.08, "Ru": -1.62}, "charges_of_unlike_sites_e": {"Hf1": 1.58, "Hf2": -0.09, "Hf3": 1.57, "Hf4": 0.92, "Ru1": -1.58, "Ru2": -1.66}, "mean_basin_volumes_Å3": {"Hf": 15.6, "Ru": 21.3}}, "ground_state": {"method": "r²SCAN", "program": "our DFT code", "energy_above_hull_meV_per_atom": 24, "magnetic_order": "none"}, "run_times": {"this_property": ["Our DFT code, r²SCAN single point with Bader charges (10 atoms, 484 k-points): 34 s on 4 vCPUs (AMD EPYC)."]}}